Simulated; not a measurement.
{"formula": "In4GeSb2Te", "space_group": "I-42m", "property": "electric field gradients and quadrupole couplings", "method": {"name": "r²SCAN+rVV10", "program": "dft", "known_error": "In our tests on 74 crystals, 83 quadrupole couplings of various elements lay typically 10% from the measured ones, and within 25% four times in five, though small ones can be far off."}, "notes": ["The gradients are for atoms at rest. Vzz is the tensor's principal value of largest size. A coupling is the size of eQVzz/h, for the isotope's tabulated quadrupole moment Q (Stone, IAEA, INDC(NDS)-0833, 2021).", "Spin–orbit coupling is left out, which can move the gradients at and beside In, Sb and Te. In our tests it moved some heavy elements' by next to nothing, and Bi's in Bi₂Se₃ by over half.", "The remaining notes are on the crystal's structure and ground state.", "Without spin–orbit coupling, a narrow gap in r²SCAN+rVV10 of a compound of Sb, Te, Hg or Tl can be too wide as well as too narrow.", "With spin–orbit coupling a gap in r²SCAN+rVV10 is usually too narrow, so it needn't be nearer the real one than the gap without."], "structure": {"cell": {"a": 6.443, "c": 12.898}, "sites": [["In", "8i", 0.2283, 0.2283, 0.1226], ["Ge", "2a", 0, 0, 0], ["Sb", "4d", 0, 0.5, 0.25], ["Te", "2b", 0, 0, 0.5]], "relaxed_in": "r²SCAN+rVV10", "starting_structure": "a calculated one from the Materials Project"}, "values": {"sites": {"In": {"Vzz_1e21_V_per_m2": 15.1, "asymmetry": 0.72, "isotope": "115In", "quadrupole_coupling_size_MHz": 283, "highest_NQR_line_MHz": 45.1}, "Ge": {"Vzz_1e21_V_per_m2": -1.04, "asymmetry": 0.0, "isotope": "73Ge", "quadrupole_coupling_size_MHz": 4.91, "highest_NQR_line_MHz": 0.819}, "Sb": {"Vzz_1e21_V_per_m2": 1.38, "asymmetry": 0.0, "Vzz_axis": "along c", "isotope": "121Sb", "quadrupole_coupling_size_MHz": 18.1, "highest_NQR_line_MHz": 5.42}, "Te": {"Vzz_1e21_V_per_m2": -3.84, "asymmetry": 0.0}}}, "ground_state": {"method": "r²SCAN+rVV10", "program": "dft", "energy_above_hull_meV_per_atom": 6, "magnetic_order": "none"}, "notes_on_the_results": {"notes": ["By Löwdin's projections, Sb's p orbital along the axis of Vzz holds 1.17 electrons, and the two across it 1.18 each on average. These counts move charge from anions to cations, so they compare only between sites with like neighbours, and to about 0.03 electron. So small an imbalance says little about the gradient."]}, "run_times": {"this_property": ["r²SCAN+rVV10 single point with electric field gradients (8 atoms, 147 k-points): 15 s on 4 vCPUs (AMD EPYC).", "r²SCAN+rVV10 single point (8 atoms, 147 k-points): 20 s on 4 vCPUs (AMD EPYC).", "Together these used 2.3 vCPU-minutes."]}}